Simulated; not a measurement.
{"formula": "Ca2MnO4", "space_group": "Cmce", "property": "relaxed structure and formation energy", "method": {"name": "r²SCAN+U (U = 1.7 eV on Mn)", "program": "dft", "known_error": "On oxides and halides with a U in our tests, it missed measured formation enthalpies by 0.03 eV per atom and volumes by 1% on average. Its competing phases and elements may have used any of our builds. Put on one zero, their energies agreed within 0.13 meV per atom in nine of ten, but about one magnetic run in fifty ended in another state."}, "notes": ["A learned potential took the relaxation's first steps, and DFT finished it. No distortion of lower symmetry was looked for, except any that an order of spins or orbitals brings, so the crystal may be unstable against one.", "The hull is built from a list of measured and predicted phases of these elements, in the same method. Most of those were relaxed by a learned potential and then loosely by DFT, which in a few left the potential's cell as it was.", "The energies of the metals with a U, and of O₂, F₂ and Cl₂, each have a shift that is fitted to measured formation enthalpies.", "A label such as O1 counts that element's sites, in the structure's order.", "The formation energy is relative to fcc Ca, Mn's fitted energy and O₂'s fitted energy.", "In our tests on oxides, the gap in r²SCAN with a U missed measured ones by 0.5 eV on average, and was about as often too wide as too narrow.", "r²SCAN+U can choose the wrong magnetic order, or give one to a crystal that really has none."], "values": {"formation_energy_eV_per_atom": -2.784, "energy_above_hull_meV_per_atom": 0, "band_gap_eV": 1.6, "gap_is_direct": true, "least_direct_gap_eV": 1.6, "density_g_per_cm3": 4.1, "volume_Å3_per_atom": 11.52, "magnetic_order": "antiferromagnetic", "kind_of_order_is_decided_in_this_method": true, "net_moment_μB_per_formula_unit": 0.0, "dimensions_of_bonding": 3, "is_polar": false, "nearest_neighbours_Å": {"Mn–O": 1.86, "Ca–O": 2.3}, "neighbours": {"Ca": "7 O (1 at 2.30, 2 at 2.34 and 4 at 2.59 Å) [2 more O at 2.80 Å]", "Mn": "6 O (4 at 1.86 and 2 at 1.94 Å) [MnO₆ octahedron]", "O1": "1 Mn at 1.94 Å and 5 Ca (1 at 2.30 and 4 at 2.59 Å)", "O2": "2 Mn at 1.86 Å (160° apart) and 2 Ca at 2.34 Å"}, "shortest_distances_of_other_pairs_Å": {"Ca–Mn": 3.15, "Ca–Ca": 3.56, "Mn–Mn": 3.66}, "lowest_mixture_of_other_formulas": [{"formula": "Ca3Mn2O7", "space_group": "Cmc2_1", "share_of_atoms": 0.857, "formation_energy_eV_per_atom": -2.683, "structure_is_from": "the Materials Project"}, {"formula": "CaO", "space_group": "Fm-3m", "share_of_atoms": 0.143, "formation_energy_eV_per_atom": -3.293, "structure_is_from": "the Materials Project"}], "energy_above_that_mixture_meV_per_atom": -14}, "measured": ["Measured on Ca2MnO4 (K2NiF4 type, I4/mmm): density 4.067 g/cm³ (powder, 298 K, from measured lattice constants, X-ray density)."], "structure": {"cell": {"a": 12.067, "b": 5.169, "c": 5.169}, "sites": [["Ca", "8d", 0.3514, 0, 0], ["Mn", "4a", 0, 0, 0], ["O", "8d", 0.161, 0, 0], ["O", "8f", 0, 0.2053, 0.2947]], "relaxed_in": "r²SCAN+U (U = 1.7 eV on Mn)", "before_relaxation": {"source": "a calculated one from the Alexandria database", "space_group": "Pbca", "cell": {"a": 5.318, "b": 5.326, "c": 12.007}, "sites": [["Ca", "8c", 0.0075, 0.0318, 0.3513], ["Mn", "4a", 0, 0, 0], ["O", "8c", 0.0443, 0.0084, 0.8384], ["O", "8c", 0.206, 0.2063, 0.5179]]}}, "notes_on_the_results": {"notes": ["The crystal's relaxation began in space group Pbca with 28 atoms in the primitive cell, and ended within 0.03 Å of the higher symmetry of space group Cmce.", "Through its 7 O, Ca shares edges with 9 Ca and 4 Mn, and corners with 4 Ca and 1 Mn. Through its 6 O, Mn shares edges with 8 Ca, and corners with 2 Ca and 4 Mn (Mn–O–Mn 160°).", "Another structure of this formula, one from the Materials Project in space group I4_1/acd, is level with the crystal, and has nearly the same volume.", "Occupations of the d shells' natural orbitals, out of 1 for each spin, with U = 1.7 eV on Mn: Mn, majority 0.99 × 3, 0.49, 0.44 and minority 0.33, 0.32, 0.16, 0.15 × 2.", "The band gap is direct, at the zone-boundary point k = (1, 0, 0). Here k is in the reciprocal axes of the conventional cell."]}, "run_times": {"relaxation_and_ground_state": ["The learned potential PET-OMat, first guess at the structure, which DFT may not use (28 atoms): 8 s on 4 vCPUs (Intel Xeon).", "r²SCAN+U single point, 4 runs (28 atoms): from 17 s (32 k-points, light settings) to 37 s (36 k-points, spin-polarised) on 4 vCPUs (AMD EPYC), summing to 1.7 min.", "r²SCAN+U single point, 15 runs (spin-polarised): from 10 s (28 atoms, 32 k-points, light settings) to 41 s (56 atoms, 16 k-points, light settings) on 16 vCPUs, summing to 4.5 min.", "r²SCAN+U relaxation, 5 runs (28 atoms, spin-polarised): from 19 s (32 k-points, 7 steps) to 36 s (147 k-points, 2 steps) on 16 vCPUs, summing to 2.1 min.", "r²SCAN+U single point with band energies, 2 runs (14 atoms, 216 k-points, spin-polarised): 16 s (bands at 19 k-points) and 20 s (bands at 121 k-points) on 16 vCPUs (AMD EPYC).", "Together these used 2.1 vCPU-hours."]}}